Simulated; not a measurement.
{"defect": "a vacancy of O", "passivant": "Cl", "place": "0.7 Å into the amorphous InGaZnO₄ from interface 2, amorphous InGaZnO₄ over amorphous SiO₂", "stack": "amorphous SiO₂ on amorphous InGaZnO₄", "series": ["the passivants of one O vacancy (at O222, a vacancy of O) in a stack of amorphous SiO₂ on amorphous InGaZnO₄, by the passivant"], "model": "The clean cell has 245 atoms and is 11.0 × 11.0 Å in the plane. It repeats 14 Å of amorphous InGaZnO₄ and 12 Å of amorphous SiO₂, with no vacuum. The periodic stack has 14 Å of amorphous InGaZnO₄ and 12 Å of amorphous SiO₂, with two abrupt interfaces and no hydrogen. Both glasses were melted and quenched together, with walls to keep their cations from mixing, on the learned potential NEP89, and then annealed on the learned potential PET-MAD, while a restraint kept the layers from polarising along the normal. This one was chosen from 8 that r²SCAN relaxed, by their energies, gaps, built-in fields and odd coordinations. r²SCAN aged it by keeping whichever of 644 local disturbances lowered it, and relaxed its atoms and its period at a fixed area. The disorder of so small a cell leaves a built-in field of about 0.6 V/nm in the amorphous SiO₂, in r²SCAN. It is one model of many possible local structures.", "method": "Plane-wave PAW DFT in our DFT code, with waves that fade out about a cutoff of 510 eV and end at 561, the one k-point (¼, ¼, ¼) and 0.01 eV of Gaussian smearing. The meta-GGA r²SCAN and the screened hybrid HSE06 each relaxed all the atoms, at a fixed lattice. The learned potential PET-MAD, which knows no charge, relaxed 50 starts of the bare defect and 46 with the passivant, and proposed their forms. Rough neutral single points, and then the relaxed states' orbitals, suggested which charges could be stable with the Fermi level between about -1.2 and 4.2 eV on HSE06's scale below. No charge past ±4 was tried, nor past ±2 in a cell that differs from the clean one only by an O atom or an added H. r²SCAN relaxed the likeliest forms, and any that were built by rule, with the charge +2, +1 or 0 when bare and +1 or 0 with the passivant. In each charge that the bare defect or the passivated one held, it also relaxed any new form among the lowest two that another learned potential found from those forms and 32 or more distortions. For the bare and the passivated defect that search had two rounds, whose starts and forms are counted together, repeats included. The second had more and other distortions, and handed up to twice as many forms to r²SCAN. HSE06 relaxed the lowest of them, and further starts. Each charge's lowest state was then solved again with a free spin and a search for lower electronic states. A charge counts only if it stays at the defect, and its periodic images are removed by this study's own solution of Komsa and Pasquarello's model for layered dielectrics. The single points are only of the charges that HSE06 holds. So small a cell can't show a shallow level. A layer's band edges are calculated apart, in the same functional on a k-mesh, and lined up by the potential at its inner atoms. They are the bulk material's, and lack a thin layer's confinement, though a monolayer's are those of the lone sheet. A crystal's have r²SCAN's shift from spin–orbit coupling, which nothing else has, and a glass's lie in the tails of its bands. No energy has vibrations or temperature.", "known_errors": "Against 10 measured activation energies of H₂'s reaction with dangling bonds and of the H's loss, with zero-point terms, HSE06 was 0.35 eV off on average (16% of their size). That missed our marks, but beat predicting no change between like cases. The others' mean misses were: HISS 0.36 eV (17%), r²SCAN 0.39 eV (18%). At the Si and Ge of a channel, its barriers counted from H₂ in the gas were on average 0.33 eV too low (21%), and its energies to free an H atom 0.48 eV too high (18%). Some of the measured barriers count from H₂ dissolved in the oxide, which could move that first error by 0.1 eV (6%) either way. Those are all in Si, SiGe, SiC or SiO₂, and no other material's, passivant's or step's energy was checked. r²SCAN's anharmonic X–H stretches were on average 2.6% from 12 measured ones, some of them on free surfaces. That failed our check, as it did no better between like cases than predicting no change. Against 10 measured levels of dangling bonds at Si and SiC under SiO₂, HSE06 was 0.58 eV off on average (28% of the gap). That failed our check, as it did no better between like cases than predicting no change. On Si its +1/0 levels were on average 0.31 eV too low (28%), and its 0/−1 levels 0.13 eV too high (12%). On SiC those of a C adatom over a second-layer C, which may not be the measured centre, were 2.01 eV too high (62%). Against 46 measured levels of main-group defects in bulk crystals, placed in the middle of such stacks' channels, HSE06 gave a value for 43, and was 0.13 eV off on average (7% of the gap). That missed our marks, but beat predicting no change between like cases. Against 24 measured levels of transition metals placed likewise, HSE06 was 0.18 eV off on average (13% of the gap). That passed our check. Against 9 measured levels in insulators, which are less surely assigned, HSE06 gave a value for 7, and was 0.54 eV off on average (8% of the insulator's calculated gap), mostly too low. That missed our marks, but beat predicting no change between like cases. Against 36 measured valence offsets at insulators, HSE06 was 0.73 eV off on average (36% of their size), mostly too low. That missed our marks, but beat predicting no change between like cases. HSE06's isotropic hyperfine couplings were a median of 22% from 9 measured ones. That missed our marks, but beat predicting no change between like cases. This stack's HSE06 barrier for holes from amorphous InGaZnO₄ into amorphous SiO₂, as a mean over its interfaces, is 0.81 eV (51%) under one laboratory's measurement. A 4×4 k-mesh moved r²SCAN's formation energies of seven defects by up to 0.03 eV (about 1%) in a stack on Si that is 12 Å wide, and a Si vacancy's by 0.18 eV (about 5%) in one of 11 Å. The search for forms had one round unless the method says two, and it can miss a lower one, above all in a glass. After one round, a harder search put some charge over 0.1 eV lower in r²SCAN in 18 of 70 random defects, by 0.55 eV on average (19% of those formation energies) and up to 1.3. After two, a third round did so in 8 of 50 others, by 0.47 eV on average (23% of those formation energies) and up to 1.0. A state with fewer than two unpaired electrons had our DFT code's light search for lower electronic states, and its standard one lowered none of 180 such states. In 139 defects, VASP's r²SCAN levels on the same structures differed by 0.02 eV on average (0.8% of the first layer's HSE06 gap). In 73 cases drawn at random, a wider search from another seed found a passivated form over 0.1 eV lower in r²SCAN for 21, by up to 3.44 eV (74% of its binding energy). In 69 cases, VASP's r²SCAN binding energy on the same structures differed by 0.03 eV on average (0.5%).", "notes": ["Bare: In charge +1 the atoms ended in different forms in HSE06 and r²SCAN, so part of their difference is one of structure.", "Bare: No vacancy was annealed. An ionic glass can close up around an ionised one, so charge +2 may reach lower forms, which would raise its levels. In two bulk cells of amorphous IGZO, anneals gained 0.5 to 0.9 eV, though much of that may have been the glass's own ageing.", "Bare: A level within about 1 eV of an edge of amorphous InGaZnO₄ may be that of a carrier which the glass traps by itself, beside the defect.", "Bare: At a level outside the gap of amorphous InGaZnO₄, one of the two charges would in time give its carrier to those bands. It stays at the defect here, since this thin cell's gap is wider or its own atoms hold it.", "With the passivant: Other charges were tried only in r²SCAN, which gave none that HSE06 took up. This cell can't show a shallow level."], "conventions": "Edges, levels and orbitals count from each functional's own valence edge of amorphous InGaZnO₄, where that layer comes nearest to the bare defect. A built-in field makes that edge vary with depth, which moves any energy that changes the charge. A binding energy is what it takes to remove the passivant, and a reaction energy is negative where passivation gives energy off. An energy at an edge or at mid-gap has the Fermi level there in amorphous InGaZnO₄, and each defect in its lowest held charge. Atoms keep their numbers in the clean stack, added ones follow those, and z runs across the layers. Each near atom is at its periodic image nearest the defect, so a bond may cross the cell's edge. An IAO charge is an atom's charge in our DFT code's intrinsic atomic orbitals.", "band_edges_eV": {"HSE06": {"amorphous InGaZnO₄": {"valence": 0.0, "conduction": 2.62}, "amorphous SiO₂": {"valence": -1.16, "conduction": 6.31}}, "HISS": {"amorphous InGaZnO₄": {"valence": 0.0, "conduction": 3.55}, "amorphous SiO₂": {"valence": -1.32, "conduction": 7.22}}, "TASK": {"amorphous InGaZnO₄": {"valence": 0.0, "conduction": 2.47}, "amorphous SiO₂": {"valence": -1.38, "conduction": 7.12}}, "r²SCAN": {"amorphous InGaZnO₄": {"valence": 0.0, "conduction": 1.51}, "amorphous SiO₂": {"valence": -1.17, "conduction": 5.19}}}, "binding_energy_eV": {"against a free Cl atom": {"with both in charge +1": {"HSE06": 3.12, "HISS": 3.25, "r²SCAN": 4.57}, "at the conduction edge": {"HSE06": 2.28, "HISS": 2.61}}}, "reaction_energy_at_mid-gap_eV": {"from HCl, giving off 1/2 H₂": {"HSE06": 1.31, "HISS": 1.4}}, "effect on the gap of amorphous InGaZnO₄": {"bare, it has the charge +2 across the gap, as a fixed charge or an ionised donor; with the passivant, it has the charge +1 across the gap, as a fixed charge or an ionised donor": ["HSE06", "HISS", "r²SCAN"]}, "lowest_held_charges_as_the_Fermi_level_rises_through_that_gap": {"bare": {"HSE06": ["+2"], "HISS": ["+2"], "TASK": ["+2"], "r²SCAN": ["+2"]}, "passivated": {"HSE06": ["+1"], "HISS": ["+1"], "r²SCAN": ["+1"]}}, "charge_transition_levels_eV": {"bare": {"+2/+1, which are never the lowest together in HSE06": {"HSE06": 3.46, "HISS": 4.19, "TASK": 2.81, "r²SCAN": 3.74}, "+2/0": {"HSE06": 3.21, "HISS": 3.94, "TASK": 2.49, "r²SCAN": 2.26}, "+1/0, which are never the lowest together in HSE06": {"HSE06": 2.96, "HISS": 3.69, "TASK": 2.17, "r²SCAN": 0.78}}, "passivated": "No deep level was found."}, "agreement_of_the_functionals": {"spread_of_the_binding_energy_at_mid-gap": "0.75 eV, or 77% of HSE06's binding energy", "all_give_the_reaction_with_the_elements_one_sign": false, "all_give_one_effect_on_the_gap": true}, "bare_at_mid-gap_in_HSE06": [{"charge": "+2", "net_spin_moment_mu_B": 0, "atoms": [{"atom": "Si152", "bonds_angstrom": {"O217": 1.61, "O118": 1.64, "O99": 1.661, "O90": 1.699}, "bond_angles_degrees": [97.2, 100.8, 102.8, 107.8, 124.0, 126.1], "iao_charge": 1.82, "iao_charge_in_the_clean_stack": 1.81}, {"atom": "Zn59", "bonds_angstrom": {"O119": 1.923, "O95": 1.943, "O117": 2.023, "O181": 2.073}, "bond_angles_degrees": [85.2, 95.3, 111.6, 111.9, 115.6, 128.5], "iao_charge": 1.5, "iao_charge_in_the_clean_stack": 1.54}, {"atom": "In29", "bonds_angstrom": {"O213": 1.974, "O218": 2.054, "O119": 2.179, "O122": 2.224, "O115": 2.251}, "iao_charge": 1.31, "iao_charge_in_the_clean_stack": 1.27}, {"atom": "Ga17", "bonds_angstrom": {"O108": 1.811, "O189": 1.82, "O140": 1.83, "O114": 1.864}, "bond_angles_degrees": [95.9, 99.3, 112.1, 114.1, 114.3, 118.1], "iao_charge": 1.07, "iao_charge_in_the_clean_stack": 1.08}, {"atom": "O181", "bonds_angstrom": {"Zn57": 1.919, "Zn55": 1.95, "Ga2": 1.957, "Zn59": 2.073}, "bond_angles_degrees": [91.1, 95.2, 111.5, 114.2, 114.7, 124.1], "iao_charge": -1.19, "iao_charge_in_the_clean_stack": -1.08}, {"atom": "In39", "bonds_angstrom": {"O92": 2.03, "O117": 2.047, "O228": 2.078, "O180": 2.083}, "bond_angles_degrees": [79.1, 106.2, 109.9, 111.6, 120.3, 126.8], "iao_charge": 1.29, "iao_charge_in_the_clean_stack": 1.26}, {"atom": "O90", "bonds_angstrom": {"Si155": 1.664, "Si152": 1.699}, "bond_angles_degrees": [123.4], "iao_charge": -0.92, "iao_charge_in_the_clean_stack": -0.99}], "distances_across_the_defect_angstrom": {"Zn59–In29": 3.46, "Si152–In29": 3.96, "Si152–Zn59": 4.46}, "new_bonds_angstrom": {"Zn55–O189": 2.14, "Zn59–O181": 2.07, "O90–Si152": 1.7}, "broken_bonds_angstrom": {"Ga17–O181": 2.98, "In39–O90": 3.52, "Zn59–O90": 3.67}, "largest_move_of_a_host_atom_angstrom": {"within 5 Å": 1.19, "beyond": 0.91}, "included_correction_for_periodic_images_eV": 0.05}], "passivated_in_HSE06": [{"charge": "+1", "net_spin_moment_mu_B": 0, "atoms": [{"atom": "Cl246", "bonds_angstrom": {"Si152": 2.111, "In29": 2.571}, "bond_angles_degrees": [117.6], "iao_charge": -0.2}, {"atom": "Ga17", "bonds_angstrom": {"O108": 1.815, "O189": 1.817, "O140": 1.825, "O114": 1.878}, "bond_angles_degrees": [94.9, 98.3, 113.5, 114.0, 114.9, 117.7], "iao_charge": 1.07, "iao_charge_in_the_clean_stack": 1.08}, {"atom": "O181", "bonds_angstrom": {"Ga2": 1.928, "Zn57": 1.952, "Zn55": 1.955, "Zn59": 2.118}, "bond_angles_degrees": [90.3, 91.4, 112.6, 113.3, 113.8, 126.4], "iao_charge": -1.18, "iao_charge_in_the_clean_stack": -1.08}, {"atom": "Zn59", "bonds_angstrom": {"O119": 1.94, "O95": 1.985, "O117": 2.017, "O181": 2.118}, "bond_angles_degrees": [83.3, 90.3, 111.2, 113.4, 117.0, 127.9], "iao_charge": 1.5, "iao_charge_in_the_clean_stack": 1.54}, {"atom": "O90", "bonds_angstrom": {"Si155": 1.603, "In39": 2.116}, "bond_angles_degrees": [99.2], "iao_charge": -0.94, "iao_charge_in_the_clean_stack": -0.99}], "new_bonds_angstrom": {"In29–Cl246": 2.57, "Zn55–O189": 2.18, "Zn59–O181": 2.12, "Si152–Cl246": 2.11}, "broken_bonds_angstrom": {"Ga17–O181": 2.93, "Zn59–O90": 3.38}, "largest_move_of_a_host_atom_angstrom": {"within 5 Å": 1.14, "beyond": 0.25}, "included_correction_for_periodic_images_eV": -0.01, "near_atoms_angstrom": {"Cl246": [0.0, 0.0, 0.0], "Si152": [0.35, -0.52, -2.02], "In29": [-0.06, -1.91, 1.72], "O95": [-1.11, 1.9, 1.7], "O99": [-1.18, -0.55, -2.5], "Zn59": [0.72, 1.47, 2.35], "O217": [1.1, 0.8, -2.53], "O90": [2.74, 0.85, -0.29], "O118": [1.08, -1.95, -2.02], "O119": [1.04, -0.35, 2.94], "O213": [0.36, -3.18, 0.19], "Zn42": [-1.55, 2.87, -0.04], "O218": [-1.61, -0.92, 2.7], "O71": [-2.02, 2.0, -1.84], "Ga15": [-2.4, 2.31], "Si154": [-2.38, 0.56, -2.53], "Si153": [1.27, -3.34, -1.11], "O117": [2.41, 2.52, 2.06], "Si155": [4.09, 0.3, -0.96], "In39": [3.38, 2.81, 0.2], "Zn55": [-1.42, 3.02, 3.52], "O181": [0.46, 2.78, 3.99], "Zn57": [1.66, 4.1, 3.18], "Ga2": [1.14, 2.04, 5.64], "O189": [-1.77, 4.05, 5.41], "O140": [0.59, -4.94, 5.13], "O108": [0.94, 3.49, 6.72], "Ga17": [-0.22, 4.73, 6.07], "O114": [-0.44, -5.26, 7.64]}}], "higher_forms_with_the_passivant": {"charge +1": {"r²SCAN": [{"eV_higher": 0.11, "net_spin_moment_mu_B": 0, "new_bonds_angstrom": {"In29–Cl246": 2.53, "Zn55–O189": 2.13, "Zn59–O181": 2.1, "Zn59–Cl246": 2.56, "O90–Si152": 1.81, "Si152–Cl246": 2.2}, "broken_bonds_angstrom": {"Ga17–O181": 2.94, "In39–O90": 3.66, "Zn59–O90": 4.04}}]}}, "charges_tried_and_not_held_with_the_passivant": {"r²SCAN": {"0": "an electron lay in the stack's own empty states, wholly or in part"}}, "run_times": ["r²SCAN relaxation in our DFT code, 32 runs (244 to 245 atoms): 99 to 531 s each on 16 vCPUs (AMD EPYC, Intel Xeon).", "search of the defect's forms with the learned potential PET-MAD, 4 runs (244 to 245 atoms): 204 to 452 s each on 16 vCPUs (AMD EPYC, Intel Xeon).", "r²SCAN single point with a search for lower states in our DFT code, 6 runs (244 to 245 atoms): 123 to 259 s each on 16 vCPUs (AMD EPYC, Intel Xeon).", "r²SCAN rough single points on the proposed forms in our DFT code, 8 runs (244 to 245 atoms): 58 to 564 s each on 16 vCPUs (AMD EPYC, AMD EPYC 9755, Intel Xeon, Intel Xeon 6975P-C).", "relaxations with a learned potential, and not DFT, 8 runs (244 to 245 atoms): 7 to 21 s each on one shared H100.", "HSE06 relaxation in our DFT code, 3 runs (244 to 245 atoms): 18 to 33 s each on one H200.", "HSE06 single point with a search for lower states in our DFT code, 3 runs (244 to 245 atoms): 33 to 47 s each on one H200.", "HSE06 relaxation in our DFT code, 4 runs (244 to 245 atoms): 298 to 672 s each on 16 vCPUs (AMD EPYC, Intel Xeon).", "HSE06 relaxation in our DFT code (244 atoms): 17 s on one H100.", "HSE06 single point with a search for lower states in our DFT code, 2 runs (244 to 245 atoms): 713 to 1,045 s each on 32 vCPUs (AMD EPYC, Intel Xeon).", "HISS single point with a search for lower states in our DFT code, 2 runs (244 atoms): 56 to 62 s each on one H100.", "HISS single point with a search for lower states in our DFT code, 2 runs (244 to 245 atoms): 61 s each on one H200.", "TASK single point with a search for lower states in our DFT code, 4 runs (244 to 245 atoms): 119 to 270 s each on 16 vCPUs (AMD EPYC).", "HISS single point with a search for lower states in our DFT code (245 atoms): 1,219 s on 32 vCPUs (Intel Xeon)."]}